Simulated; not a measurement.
{"formula": "Sc6InAl5", "space_group": "Immm", "property": "magnetic ground state among collinear orders", "method": {"name": "r²SCAN", "program": "dft", "known_error": "On metals with no moment on V to Ni or in an f shell in our tests, it told rightly whether a magnet has a net moment or is an antiferromagnet in 4 of 7, gave moments to 7 of 18 that have no magnetic order, and made weak magnets' moments several times too large. Its competing phases and elements may have used any of our builds. Put on one zero, their energies agreed within 0.13 meV per atom in nine of ten, but about one magnetic run in fifty ended in another state."}, "values": {"magnetic_order": "none", "kind_of_order_is_decided_in_this_method": true, "net_moment_μB_per_formula_unit": 0.0}, "structure": {"cell": {"a": 4.803, "b": 6.821, "c": 14.417}, "sites": [["Sc", "4g", 0, 0.2564, 0], ["Sc", "8l", 0, 0.247, 0.331], ["In", "2b", 0, 0.5, 0.5], ["Al", "2c", 0.5, 0.5, 0], ["Al", "4i", 0, 0, 0.1654], ["Al", "4j", 0.5, 0, 0.3332]], "relaxed_in": "r²SCAN", "starting_structure": "a calculated one from the Alexandria database"}, "ground_state": {"method": "r²SCAN", "program": "dft", "energy_above_hull_meV_per_atom": 27}, "notes_on_the_results": {"notes": ["No lower state came from starting with parallel or opposed spins. The first, coarse run had moments, which died in the relaxation."]}}